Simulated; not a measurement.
{"capacitor": "A film of polar (Pca2₁) Hf₀.₅Zr₀.₅O₂ (001), 8 cation planes thick, at the polar bulk's lattice, between W(110) electrodes, with Ru in place of the metal of the electrode's first plane at the top face", "model": "It's a periodic stack at 0 K, which starts as one domain with abrupt, coherent interfaces, though the search may move their outermost anions. One slab of the electrode joins the film's top to the next image's bottom, which shorts the capacitor. The cell's area is 79.2 Å², each plane has 6 of the film's cations, and the electrodes are strained onto it. The alloy is one ordered arrangement, with the same composition in every layer, so its gap can differ from a random alloy's. Unless a change is named, the film starts stoichiometric, with each face ending in half of a plane of O, one for each outermost cation. Polarisation is counted from the cubic fluorite's, with every O kept between its two planes of cations.", "method": "Plane-wave PAW DFT in VASP 6.6.1 at 520 eV, with 2 irreducible k-points, Gaussian smearing of 0.15 eV and no spin. For each face the learned potential PET-MAD proposed structures, from a basin-hopping search of the registry and the outermost atoms' places, at one orientation of the electrode. Where it found several low ones, they were ranked by three DFT steps each, in a film of 6 cation planes whose middle was held as in the bulk. The whole stack's atoms and its third cell vector were then relaxed in r²SCAN+rVV10, with PET-MAD proposing the steps. Every other method is a single point on that structure. A barrier is the distance from the Fermi level to the film's band edge, extrapolated to its outermost cations along the straight line of the electrostatic potential at its middle's atoms, whose slope is the field. In a polar (001) fluorite that line is fitted with a tail from each face, which falls to 31% a plane, so its field is the one that the middle would have without the faces' distortions. r²SCAN+rVV10's edges are those of a crystal that repeats the film's middle, on a Γ-centred mesh and without spin–orbit coupling. Each other method's edges are those, moved by its difference from r²SCAN+rVV10 in the bulk. r²SCAN+rVV10, PBEsol, LDA and RPBE, whose gaps are too small, are each self-consistent in the whole stack, as is TASK, whose gap is wider. The values with HSE06's edges keep r²SCAN+rVV10's potential and Fermi level in the stack. The polarisation is the Berry phase of the crystal that repeats the middle, and the displacement field adds the electrons' response to the film's field, by PBEsol's optical permittivity. A layer's offset is null where it lacks a fifth or more of the bulk's anions. A contact is a pair within 1.2 times the sum of its covalent radii, and isn't a bond where anions lie between two metals.", "known_errors": "These ideal interfaces miss our marks against measured ones, which are rough, oxidised and full of defects. Our 52 barriers with HSE06's edges are a mean of 0.6 eV (28%) off, counting three that we couldn't calculate as wholly wrong, and their changes between electrodes 0.47 eV (94%), with 71% of signs right. In GaN the Fermi level always came out too near the valence band, by up to 1.2 eV. In our own tests, HSE06 in the whole stack differed from its edges alone by a mean of 0.15 eV, and by up to 0.7 (25%). An electrode twice as thick moved two stacks' barriers by up to 0.07 eV (3%), and Quantum ESPRESSO matched VASP's PBEsol barriers to a mean of 0.01 eV (under 1%). The barriers' changes on switching also miss our mark. Eight are a mean of 0.7 eV (130%) from measured ones, which is worse than guessing no change. SrRuO₃'s screening length on BaTiO₃ is 2.1 and 3.4 times two measured ones. An electrode twice as thick moved two stacks' changes by 0.05 eV (14 and 10%). The four built-in voltages that we checked against measurements were a mean of 1.3 V (about 190%) off, and two had the wrong sign. These energies have no measured values to be checked against. Faces of nearly the same energy can have very different barriers, and the search can miss a lower one. Between HfO₂, Hf₀.₅Zr₀.₅O₂ and ZrO₂ on one electrode, beyond the usual shift between those films, 30% of the barriers differed by over 0.25 eV (14% of their mean), and the worst by 2.5 eV, which can reverse the change on switching. So such a difference may come from the face that was found, and not from the film or electrode.", "numerical_checks": {"polarised_upwards": "The relaxation took 7 DFT points, and left a largest force of 0.028 eV/Å. With the faces' tails fitted, r²SCAN+rVV10's voltage across the film, as the top's barrier less the bottom's, is 0.85 V, where a plain line gives 0.55. A single point with spin ended with no moment over 0.05 µB. A finer k-mesh moves PBEsol's barriers by up to 0.010 eV (0.3% of its gap), and the voltage across the film from 0.827 to 0.815 V (by 1%).", "polarised_downwards": "The relaxation took 6 DFT points, and left a largest force of 0.035 eV/Å. With the faces' tails fitted, r²SCAN+rVV10's voltage across the film, as the top's barrier less the bottom's, is -0.09 V, where a plain line gives 0.10. A single point with spin ended with moments of up to 0.46 µB, on Ru, and an energy 0.015 eV a cell lower. A finer k-mesh moves PBEsol's barriers by up to 0.006 eV (0.1% of its gap), and the voltage across the film from -0.072 to -0.072 V (by 0%). Spin moves r²SCAN+rVV10's barriers by up to 0.016 eV (0.4% of its gap), and the voltage across the film from -0.086 to -0.099 V (by 15%)."}, "the_film's_bulk": {"lattice": "stress-free", "atoms_in_its_cell": 12, "that_cell's_r²SCAN+rVV10_edges_A": [5.245, 5.035, 5.057], "angles_deg": [90.0, 90.0, 90.0], "gaps_eV": {"r²SCAN+rVV10": 4.59, "PBEsol": 4.03, "LDA": 3.97, "RPBE": 4.14, "TASK": 5.33, "HSE06": 5.75}, "the_polar_phase's_r²SCAN+rVV10_polarisation_across_the_film_uC_per_cm2": 54.7, "its_PBEsol_optical_permittivity": 5.22}, "the_electrodes": {"crystal": "bcc W", "face": "W(110)", "r²SCAN+rVV10_bulk_a_b_c_A": [3.153, 3.153, 3.153], "principal_strains_to_fit_the_film_percent": [2.1, 0.3], "atomic_planes": 5, "atoms_in_its_first_plane": {"W": 11}}, "on_switching": {"about": "Each polarity has its own lowest interfaces, so these include any change in their bonding or registry, which a real electrode may not follow. The effective screening length is ε₀ times the barrier's change over the displacement field's, and is negative where that bonding outweighs the imperfect screening.", "the_bottom_electrode": {"electron_barrier_with_the_polarisation_pointing_away_less_towards_it_eV": {"r²SCAN+rVV10": -0.42, "PBEsol": -0.4, "LDA": -0.39, "RPBE": -0.4, "TASK": -0.44, "the_methods_agree_in_sign": "yes", "PBEsol_on_a_finer_k-mesh": -0.39, "r²SCAN+rVV10_with_spin": -0.42}, "r²SCAN+rVV10_effective_screening_length_A": -0.031}, "the_top_electrode": {"electron_barrier_with_the_polarisation_pointing_away_less_towards_it_eV": {"r²SCAN+rVV10": -0.52, "PBEsol": -0.5, "LDA": -0.49, "RPBE": -0.51, "TASK": -0.58, "the_methods_agree_in_sign": "yes", "PBEsol_on_a_finer_k-mesh": -0.5, "r²SCAN+rVV10_with_spin": -0.53}, "r²SCAN+rVV10_effective_screening_length_A": -0.038}, "built-in_voltage_as_the_top's_electron_barrier_less_the_bottom's_interpolated_to_no_displacement_field_V": {"r²SCAN+rVV10": 0.35, "PBEsol": 0.35, "LDA": 0.35, "RPBE": 0.34, "TASK": 0.36, "the_methods_agree_in_sign": "yes"}, "mean_of_the_two_electron_barriers_upwards_less_downwards_eV": {"r²SCAN+rVV10": 0.05, "PBEsol": 0.05, "LDA": 0.05, "RPBE": 0.05, "TASK": 0.07, "the_methods_agree_in_sign": "too close to tell"}, "energy_polarised_upwards_less_downwards_J_per_m2": {"r²SCAN+rVV10": -0.57, "PBEsol": -0.58, "LDA": -0.65, "RPBE": -0.38, "the_methods_agree_in_sign": "yes", "PBEsol_on_a_finer_k-mesh": -0.59, "r²SCAN+rVV10_with_spin": -0.57}, "r²SCAN+rVV10_voltage_on_the_top_electrode_that_would_make_both_equally_stable_to_first_order_V": 0.48}, "what_the_change_does": {"about": "These are against the same capacitor with no change. The changed face was searched afresh, so they include any change in its reconstruction or registry, which can outweigh a small change's own effect.", "without_the_change": "It stays polar, with 107% of the bulk's polarisation across its middle.", "polarised_upwards": {"outcome": "It stays polar, with 114% of the bulk's polarisation across its middle.", "shift_of_the_top's_electron_barrier_eV": {"r²SCAN+rVV10": 0.44, "PBEsol": 0.44, "LDA": 0.43, "RPBE": 0.43, "TASK": 0.47, "the_methods_agree_in_sign": "yes"}}, "polarised_downwards": {"outcome": "It stays polar, with 102% of the bulk's polarisation across its middle.", "shift_of_the_top's_electron_barrier_eV": {"r²SCAN+rVV10": 0.4, "PBEsol": 0.38, "LDA": 0.38, "RPBE": 0.37, "TASK": 0.4, "the_methods_agree_in_sign": "yes"}}}, "polarised_upwards": {"outcome": "It stays polar, with 114% of the bulk's polarisation across its middle.", "between_the_outermost_cation_planes_A": 17.51, "barriers_at_the_bottom_and_top_eV": {"HSE06's edges on r²SCAN+rVV10's line-up": {"for_electrons": [2.04, 2.9], "for_holes": [3.75, 2.89]}, "r²SCAN+rVV10": {"for_electrons": [1.62, 2.47], "for_holes": [3.01, 2.16]}, "PBEsol": {"for_electrons": [1.36, 2.18], "for_holes": [2.71, 1.88]}, "LDA": {"for_electrons": [1.3, 2.12], "for_holes": [2.71, 1.89]}, "RPBE": {"for_electrons": [1.42, 2.25], "for_holes": [2.76, 1.93]}, "TASK": {"for_electrons": [1.96, 2.86], "for_holes": [3.41, 2.5]}, "PBEsol_on_a_finer_k-mesh": {"for_electrons": [1.37, 2.18], "for_holes": [2.7, 1.88]}}, "upward_field_in_the_film_MV_per_cm": {"r²SCAN+rVV10": 4.9, "PBEsol": 4.7, "LDA": 4.7, "RPBE": 4.7, "TASK": 5.2}, "r²SCAN+rVV10_in_the_middle": {"upward_polarisation_of_its_structure_at_no_field_uC_per_cm2": 62.2, "upward_displacement_field_uC_per_cm2": 64.5, "strain_across_the_film_percent": -0.4}, "r²SCAN+rVV10_cation_planes_from_the_bottom": {"height_A": [0.0, 2.5, 5.03, 7.55, 10.08, 12.59, 15.09, 17.51], "cations'_offset_above_their_layer's_anions_A": [null, 0.31, 0.32, 0.33, 0.33, 0.34, 0.35, null], "that_offset_in_the_bulk_A": [0.29, 0.29, 0.29, 0.29, 0.29, 0.29, 0.29, 0.29], "states_at_the_Fermi_level_per_eV_and_cation": [0.093, 0.0049, 0.00023, 2e-05, 3.9e-05, 0.00058, 0.0057, 0.11], "cations'_mean_Bader_charge_e": [2.46, 2.67, 2.67, 2.67, 2.67, 2.67, 2.66, 2.39]}, "r²SCAN+rVV10_interfaces": {"bottom": {"outermost_cations_to_the_electrode's_first_plane_A": 2.82, "that_plane's_buckling_A": 0.25, "outermost_non-metals'_heights_beyond_those_cations_A": {"O": [1.15, 1.24, 1.25, 1.4, 1.4, 1.49]}, "contacts_from_the_film_to_the_electrode": [{"pair": "O–W", "per_nm2": 18.9, "shortest_and_mean_A": [2.06, 2.18]}, {"pair": "Zr–W", "per_nm2": 13.9, "shortest_and_mean_A": [2.94, 3.44]}, {"pair": "Hf–W", "per_nm2": 13.9, "shortest_and_mean_A": [2.95, 3.49]}], "Bader_charge_of_the_electrode's_nearer_half_e_per_nm2": 3.42, "outermost_non-metals'_mean_Bader_charges_e": {"O": -1.25}, "search": "PET-MAD relaxed 192 structures, and DFT tried 4. In J/m² over the chosen one they had 0.00, 0.04, 0.20, 0.16 in r²SCAN+rVV10, roughly, and 0.00, 0.04, 0.13, 0.14 on PET-MAD."}, "top": {"outermost_cations_to_the_electrode's_first_plane_A": 2.45, "that_plane's_buckling_A": 0.25, "outermost_non-metals'_heights_beyond_those_cations_A": {"O": [0.11, 0.16, 0.2, 0.3, 0.51, 0.7]}, "contacts_from_the_film_to_the_electrode": [{"pair": "O–Ru", "per_nm2": 8.8, "shortest_and_mean_A": [2.11, 2.19]}, {"pair": "Hf–Ru", "per_nm2": 15.1, "shortest_and_mean_A": [2.67, 3.24]}, {"pair": "Zr–Ru", "per_nm2": 15.1, "shortest_and_mean_A": [2.73, 3.16]}], "Bader_charge_of_the_electrode's_nearer_half_e_per_nm2": -1.43, "outermost_non-metals'_mean_Bader_charges_e": {"O": -1.24}, "search": "PET-MAD relaxed 192 structures, and DFT tried 4. In J/m² over the chosen one they had 0.00, 0.03, 0.05, 0.08 in r²SCAN+rVV10, roughly, and 0.00, 0.02, 0.02, 0.03 on PET-MAD."}}, "r²SCAN+rVV10_structure": {"formula": "O96Hf24Zr24Ru11W44", "cell_A": [[5.245, 0.0, 0.0], [0.005, 15.105, 0.0], [0.13, 3.379, 31.392]], "only_these_atoms_are_printed": "those from 0.7 Å inside the outermost cations' planes to 3.7 Å outside", "atoms_x_y_z_A": "W 3.41 3.06 -2.95; W 0.64 4.56 -2.94; W 2.13 11.32 -2.90; W 3.89 0.49 -2.86; W 4.95 10.02 -2.86; W 2.98 5.81 -2.77; W 0.98 1.78 -2.76; W 0.05 7.12 -2.76; W 2.48 8.48 -2.76; W 1.54 14.24 -2.75; W 4.41 12.66 -2.70; O 1.35 9.95 -1.49; O 4.19 8.71 -1.40; O 3.36 14.20 -1.40; O 0.69 3.37 -1.25; O 3.29 4.24 -1.24; O 0.58 13.38 -1.15; Hf 5.04 4.92 -0.05; Zr 2.42 12.67 -0.04; Zr 2.40 2.62 -0.03; Hf 5.06 15.05 -0.01; Zr 2.52 7.57 0.03; Hf 5.09 10.03 0.09; O 0.74 6.63 0.59; O 3.37 11.00 0.65; O 3.37 0.94 0.66; Hf 0.06 7.60 17.37; Zr 2.83 10.06 17.49; Hf 0.21 12.52 17.52; Zr 2.78 0.04 17.56; Zr 2.73 5.00 17.56; Hf 0.15 2.62 17.58; O 4.82 10.60 17.63; O 2.16 11.92 17.68; O 2.04 1.91 17.71; O 4.63 0.81 17.81; O 3.55 6.77 18.02; O 0.95 5.97 18.21; Ru 5.11 10.16 19.83; Ru 2.33 11.65 19.89; Ru 1.79 1.83 19.90; Ru 1.17 4.55 19.92; Ru 0.75 7.15 19.95; Ru 4.43 0.81 19.96; Ru 3.84 3.56 19.98; Ru 2.55 8.90 20.00; Ru 4.77 13.12 20.03; Ru 2.12 14.21 20.04; Ru 3.39 6.34 20.08"}}, "polarised_downwards": {"outcome": "It stays polar, with 102% of the bulk's polarisation across its middle.", "between_the_outermost_cation_planes_A": 17.63, "barriers_at_the_bottom_and_top_eV": {"HSE06's edges on r²SCAN+rVV10's line-up": {"for_electrons": [2.47, 2.38], "for_holes": [3.3, 3.38]}, "r²SCAN+rVV10": {"for_electrons": [2.04, 1.96], "for_holes": [2.56, 2.65]}, "PBEsol": {"for_electrons": [1.75, 1.68], "for_holes": [2.28, 2.35]}, "LDA": {"for_electrons": [1.69, 1.63], "for_holes": [2.29, 2.35]}, "RPBE": {"for_electrons": [1.82, 1.74], "for_holes": [2.32, 2.41]}, "TASK": {"for_electrons": [2.4, 2.28], "for_holes": [2.94, 3.05]}, "PBEsol_on_a_finer_k-mesh": {"for_electrons": [1.76, 1.69], "for_holes": [2.28, 2.35]}, "r²SCAN+rVV10_with_spin": {"for_electrons": [2.04, 1.94], "for_holes": [2.56, 2.66]}}, "upward_field_in_the_film_MV_per_cm": {"r²SCAN+rVV10": -0.5, "PBEsol": -0.4, "LDA": -0.3, "RPBE": -0.5, "TASK": -0.6}, "r²SCAN+rVV10_in_the_middle": {"upward_polarisation_of_its_structure_at_no_field_uC_per_cm2": -55.6, "upward_displacement_field_uC_per_cm2": -55.9, "strain_across_the_film_percent": -0.2}, "r²SCAN+rVV10_cation_planes_from_the_bottom": {"height_A": [0.0, 2.49, 5.0, 7.52, 10.05, 12.58, 15.12, 17.63], "cations'_offset_above_their_layer's_anions_A": [null, -0.3, -0.3, -0.3, -0.29, -0.29, -0.28, null], "that_offset_in_the_bulk_A": [-0.29, -0.29, -0.29, -0.29, -0.29, -0.29, -0.29, -0.29], "states_at_the_Fermi_level_per_eV_and_cation": [0.22, 0.0089, 0.00062, 5.1e-05, 1.9e-05, 0.00027, 0.0041, 0.066], "cations'_mean_Bader_charge_e": [2.3, 2.66, 2.67, 2.67, 2.67, 2.67, 2.67, 2.55]}, "r²SCAN+rVV10_interfaces": {"bottom": {"outermost_cations_to_the_electrode's_first_plane_A": 2.57, "that_plane's_buckling_A": 0.33, "outermost_non-metals'_heights_beyond_those_cations_A": {"O": [0.33, 0.37, 0.43, 0.47, 0.52, 0.92]}, "contacts_from_the_film_to_the_electrode": [{"pair": "O–W", "per_nm2": 8.8, "shortest_and_mean_A": [2.02, 2.09]}, {"pair": "Zr–W", "per_nm2": 15.1, "shortest_and_mean_A": [2.83, 3.27]}, {"pair": "Hf–W", "per_nm2": 15.1, "shortest_and_mean_A": [2.86, 3.31]}], "Bader_charge_of_the_electrode's_nearer_half_e_per_nm2": 0.05, "outermost_non-metals'_mean_Bader_charges_e": {"O": -1.26}, "search": "PET-MAD relaxed 192 structures, and DFT tried 4. In J/m² over the chosen one they had 0.00, 0.08, 0.11, 0.12 in r²SCAN+rVV10, roughly, and 0.00, 0.07, 0.09, 0.11 on PET-MAD."}, "top": {"outermost_cations_to_the_electrode's_first_plane_A": 2.84, "that_plane's_buckling_A": 0.35, "outermost_non-metals'_heights_beyond_those_cations_A": {"O": [1.03, 1.21, 1.21, 1.22, 1.27, 1.3]}, "contacts_from_the_film_to_the_electrode": [{"pair": "O–Ru", "per_nm2": 13.9, "shortest_and_mean_A": [1.97, 2.09]}, {"pair": "Hf–Ru", "per_nm2": 10.1, "shortest_and_mean_A": [2.91, 3.34]}, {"pair": "Zr–Ru", "per_nm2": 10.1, "shortest_and_mean_A": [2.92, 3.29]}], "Bader_charge_of_the_electrode's_nearer_half_e_per_nm2": 1.72, "outermost_non-metals'_mean_Bader_charges_e": {"O": -1.17}, "search": "PET-MAD relaxed 192 structures, and DFT tried 4. In J/m² over the chosen one they had 0.00, 0.09, 0.10, 0.16 in r²SCAN+rVV10, roughly, and 0.00, 0.01, 0.05, 0.07 on PET-MAD."}}, "r²SCAN+rVV10_structure": {"formula": "O96Hf24Zr24W44Ru11", "cell_A": [[5.245, 0.0, 0.0], [0.005, 15.105, 0.0], [0.054, 3.687, 31.675]], "only_these_atoms_are_printed": "those from 0.7 Å inside the outermost cations' planes to 3.7 Å outside", "atoms_x_y_z_A": "W 4.99 6.92 -2.75; W 2.66 5.59 -2.74; W 1.61 11.08 -2.62; W 0.80 1.47 -2.60; W 3.72 0.11 -2.59; W 3.93 12.43 -2.58; W 1.19 13.83 -2.58; W 2.06 8.28 -2.49; W 4.53 9.72 -2.44; W 0.35 4.27 -2.43; W 3.13 2.81 -2.42; O 3.79 13.84 -0.92; O 1.15 13.89 -0.52; O 1.91 8.27 -0.47; O 4.49 9.42 -0.43; O 0.51 4.28 -0.37; O 3.12 3.02 -0.33; Zr 2.42 0.26 -0.08; Zr 2.56 10.15 0.00; Hf 5.07 2.40 0.00; Zr 2.49 4.95 0.01; Hf 5.12 12.48 0.02; Hf 5.23 7.59 0.04; O 1.94 14.20 16.97; O 1.83 4.14 16.99; O 4.50 8.48 17.08; Hf 0.18 0.17 17.58; Hf 0.07 5.18 17.58; Zr 2.79 2.39 17.59; Zr 2.92 12.51 17.66; Hf 0.26 10.21 17.67; Zr 2.73 7.40 17.68; O 4.25 1.38 18.65; O 2.02 11.02 18.84; O 3.71 5.75 18.84; O 4.67 11.77 18.85; O 1.62 1.14 18.90; O 1.10 6.46 18.93; Ru 2.52 9.61 20.26; Ru 0.59 7.88 20.39; Ru 3.72 4.30 20.39; Ru 4.68 13.23 20.42; Ru 1.58 2.54 20.43; Ru 1.62 14.89 20.44; Ru 3.26 7.00 20.52; Ru 2.05 12.26 20.53; Ru 5.02 10.52 20.53; Ru 1.01 5.13 20.55; Ru 4.25 1.40 20.62"}}, "notes_on_the_results": {"doubts": ["With the film polarised upwards, the top electrode's plane 1, counted from the film, slid over the next by 0.5 Å, out of its crystal's stacking."]}, "run_times": ["r²SCAN+rVV10 relaxation of the film's bulk crystal in VASP (12 atoms): 974 s on 32 vCPUs (AMD EPYC).", "r²SCAN+rVV10, PBEsol, LDA, RPBE, TASK band edges of the film's bulk crystal in VASP (12 atoms): 110 s on 32 vCPUs (AMD EPYC).", "HSE06 band edges of the film's bulk crystal in VASP (12 atoms): 2,856 s on 32 vCPUs (AMD EPYC).", "r²SCAN+rVV10 Berry phases and PBEsol optical permittivity of the film's bulk crystal in VASP (12 atoms): 1,084 s on 32 vCPUs (AMD EPYC).", "r²SCAN+rVV10 relaxation of an electrode's bulk crystal in VASP (2 atoms): 181 s on 16 vCPUs (AMD EPYC).", "search for an interface's structure with the learned potential PET-MAD, 4 runs (127 atoms): 503 to 878 s each on 32 vCPUs (AMD EPYC, Intel Xeon).", "first relaxation of a capacitor with the learned potential PET-MAD, 18 runs (163 to 199 atoms): 15 to 67 s each on 8 vCPUs (AMD EPYC, Intel Xeon).", "r²SCAN+rVV10 relaxation of a capacitor in VASP, with steps from PET-MAD, 18 runs (163 to 199 atoms): 1,349 to 4,082 s each on 32 vCPUs (AMD EPYC, Intel Xeon).", "r²SCAN+rVV10 single point of a capacitor in VASP, with Bader charges by critic2, 3 runs (199 atoms): 1,322 to 2,313 s each on 32 vCPUs (AMD EPYC, Intel Xeon).", "PBEsol, LDA, RPBE single points of a capacitor in VASP, 3 runs (199 atoms): 1,621 to 2,373 s each on 32 vCPUs (AMD EPYC).", "PBEsol single point of a capacitor in VASP, 3 runs (199 atoms): 1,823 to 2,821 s each on 32 vCPUs (AMD EPYC).", "r²SCAN+rVV10 single point of a capacitor with spin in VASP, 3 runs (199 atoms): 2,469 to 5,461 s each on 32 vCPUs (AMD EPYC, Intel Xeon).", "TASK single point of a capacitor in VASP, 3 runs (199 atoms): 1,593 to 2,639 s each on 32 vCPUs (AMD EPYC, Intel Xeon).", "r²SCAN+rVV10 band edges and Berry phase of a crystal that repeats the film's middle in VASP, 3 runs (12 atoms): 80 to 102 s each on 32 vCPUs (AMD EPYC, Intel Xeon).", "tighter r²SCAN+rVV10 single point of a capacitor with spin in VASP (199 atoms): 4,264 s on 32 vCPUs (AMD EPYC)."]}